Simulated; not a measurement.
{"formula": "Pb4MnSb3O13", "space_group": "Cm", "property": "band gap", "method": {"name": "HSE06, without phonons or spin–orbit coupling, but for the values that name the coupling", "program": "dft", "known_error": "In our tests on 44 magnetic insulators of 3d metals, HSE06 missed the measured gap, mostly an edge of absorption, by 0.7 eV on average, and was usually too wide."}, "notes": ["Whether the gap is direct is judged in the zone of the magnetic cell, which is twice as large as the crystal's primitive cell and folds its bands.", "That is with the moments along c, and is only an estimate, since a magnet's band edges may be other states in the two methods.", "The remaining notes are on the crystal's structure and ground state.", "r²SCAN+U can choose the wrong magnetic order, or give one to a crystal that really has none."], "values": {"band_gap_eV": 1.88, "gap_type": "direct", "least_direct_gap_eV": 1.88, "band_gap_with_spin_orbit_eV": 1.78, "sizes_of_the_largest_moments_within_atomic_spheres_μB": {"Mn": 3.4}}, "structure": {"cell": {"a": 12.683, "b": 7.422, "c": 7.551, "beta": 125.09}, "sites": [["Pb", "2a", 0, 0, 0], ["Pb", "2a", 0.0033, 0, 0.5004], ["Pb", "4b", 0.2442, 0.2488, 0.4922], ["Mn", "2a", 0.4983, 0, 0.9944], ["Sb", "2a", 0.4986, 0, 0.4999], ["Sb", "4b", 0.2489, 0.2509, 0.9982], ["O", "2a", 0.1764, 0, 0.9286], ["O", "2a", 0.4206, 0, 0.6549], ["O", "2a", 0.5795, 0, 0.3468], ["O", "2a", 0.8197, 0, 0.0647], ["O", "2a", 0.8767, 0, 0.6238], ["O", "4b", 0.1217, 0.3011, 0.6848], ["O", "4b", 0.1243, 0.3086, 0.0662], ["O", "4b", 0.3728, 0.1956, 0.9267], ["O", "4b", 0.3746, 0.2009, 0.3145]], "relaxed_in": "r²SCAN+U (U = 1.7 eV on Mn)", "starting_structure": "a guess, made by putting other elements into another crystal's structure, and relaxing or resizing it with learned potentials"}, "ground_state": {"method": "r²SCAN+U", "program": "dft", "energy_above_hull_meV_per_atom": 0, "band_gap_eV": 0.96, "band_gap_with_spin_orbit_eV": 0.86, "magnetic_order": "antiferromagnetic"}, "notes_on_the_results": {"notes": ["The gap with spin–orbit coupling is HSE06's, less the 0.10 eV that the coupling takes from the gap in r²SCAN+U on this structure.", "The remaining notes are on the crystal's structure and ground state.", "The spins lie 7.3 Å or more apart and hardly couple, so they would be paramagnetic at all but the lowest temperatures."]}, "run_times": {"this_property": ["HSE06 single point with band energies (42 atoms, 18 k-points, bands at 7 k-points, spin-polarised): 5.7 min on 32 vCPUs (Intel Xeon)."]}}